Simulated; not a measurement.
{"formula": "CuZn2GaTe4", "space_group": "I-42m", "property": "effective masses", "method": {"name": "r²SCAN+rVV10 without spin–orbit coupling or phonons, as the bare bands' conductivity masses, averaged over each edge's carriers at 300 K", "program": "The DFT code and BoltzTraP2 26.3.1", "known_error": "In our tests against HSE06 with spin–orbit coupling, r²SCAN's mean masses were 8% off for the electrons of 12 semiconductors and 13% off for the holes of nine, which were mostly too light."}, "notes": ["A carrier's mass is the harmonic mean over directions.", "The distance to the next band is the least at one k-point, among the states within 0.1 eV of the edge.", "Spin–orbit coupling on its heavy atoms can change the masses markedly.", "The remaining notes are on the crystal's structure and ground state.", "r²SCAN+rVV10 puts Cu's and Ag's filled d levels too high, so such a compound's gap is typically 0.6 to 1.1 eV too narrow, and can close.", "With spin–orbit coupling a gap in r²SCAN+rVV10 is usually too narrow, so it needn't be nearer the real one than the gap without."], "structure": {"cell": {"a": 6.043, "c": 12.049}, "sites": [["Cu", "2a", 0, 0, 0], ["Zn", "4d", 0, 0.5, 0.25], ["Ga", "2b", 0, 0, 0.5], ["Te", "8i", 0.245, 0.245, 0.1228]], "relaxed_in": "r²SCAN+rVV10", "starting_structure": "a calculated one from the Materials Project"}, "values": {"electron_mass_mₑ": 0.23, "electron_masses_by_direction_mₑ": {"in the ab plane": 0.22, "along c": 0.26}, "electron_density_of_states_mass_mₑ": 0.43, "effective_density_of_conduction_states_at_300_K_per_cm3": 7.1e+18, "conduction_bottom_at": "Γ", "distance_to_the_next_conduction_band_eV": 0.61, "hole_mass_mₑ": 0.49, "hole_masses_by_direction_mₑ": {"in the ab plane": 0.48, "along c": 0.5}, "hole_density_of_states_mass_mₑ": 0.93, "effective_density_of_valence_states_at_300_K_per_cm3": 2.3e+19, "valence_top_at": "Γ", "distance_to_the_next_valence_band_eV": 0.0}, "ground_state": {"method": "r²SCAN+rVV10", "program": "dft", "energy_above_hull_meV_per_atom": 5, "magnetic_order": "none"}, "run_times": {"this_property": ["r²SCAN+rVV10 single point with band energies (8 atoms, 75 k-points, bands at 30 k-points): 17 s on 4 vCPUs (AMD EPYC).", "r²SCAN+rVV10 single point with band energies, 5 runs (8 atoms, 75 k-points): from 16 s (bands at 151 k-points) to 28 s (bands at 320 k-points) on 16 vCPUs (AMD EPYC), summing to 1.9 min.", "BoltzTraP2, band interpolation and Boltzmann transport (8 atoms, 4 bands, 652 irreducible k-points): 16 s on 4 vCPUs (AMD EPYC).", "Together these used 33 vCPU-minutes."]}}